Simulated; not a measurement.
{"formula": "CuMgGe2O6", "space_group": "C2/c", "property": "orbital make-up of the electronic states", "method": {"name": "r²SCAN+U (U = 3 eV on Cu), with Löwdin's projections of the states", "program": "our DFT code", "known_error": "In our tests on eleven compounds of Cr to Ni, VASP's U, which acts on other orbitals than our DFT code's, gave the d states 1 to 9 points more of the valence edge, in one made the lowest empty state another band's, and moved the d states' centre up by up to 0.4 eV and the anion's p down by up to 0.6 in the five where those were compared, while another choice of orbitals often changes a share by 10 to 60% of itself."}, "notes": ["Our DFT code projects the states on free atoms' orbitals, made orthogonal by Löwdin's method, and our own script averages over energy, so counts and shares are approximate.", "A shell's centre is the mean energy of the middle 80% of its filled states, over all its element's atoms, and its marks are the means around their 10% and 90% points. Its count includes its share of the bonds, so a formally empty shell has one too.", "What a shell has below the lowest energy that is counted, as in the 2s bands of N, O and F, is left out, so its count can be short.", "Energies are from the valence-band top, and states are counted down to −12 eV, or −17 for Ge 4s. A shell may have gaps between its marks, so its centre is a mean and needn't be a level. Weight in a distant band can pull a mark far out, and the centre too.", "The U lowers the filled states of the shell that it acts on and raises the empty ones, so these figures depend on its size.", "The shares of the highest filled and the lowest empty state are means over any states that are degenerate with them. Those within 0.3 eV can differ, since a flatter band nearby can outweigh that state.", "The rest of the states lies in shells that aren't named, such as most elements' outer s, or in no orbital, as between the atoms. Most metals' empty p shells aren't projected on, so their neighbours' counts and shares take in part of that weight.", "The remaining notes are on the crystal's structure and ground state.", "In our tests on ten oxides and oxychlorides of divalent Cu, the gap in r²SCAN with a U missed measured ones by 0.4 eV on average, and was from 1.0 too narrow to 0.4 too wide.", "r²SCAN+U can choose the wrong magnetic order, or give one to a crystal that really has none."], "caution": "The crystal's structure or ground state is in some doubt; see the notes after the results.", "structure": {"cell": {"a": 9.659, "b": 9.165, "c": 5.101, "beta": 102.78}, "sites": [["Cu", "4e", 0, 0.0954, 0.25], ["Mg", "4e", 0, 0.7315, 0.25], ["Ge", "8f", 0.2003, 0.4062, 0.3028], ["O", "8f", 0.1135, 0.0959, 0.6181], ["O", "8f", 0.1194, 0.2619, 0.1209], ["O", "8f", 0.1415, 0.4314, 0.6101]], "relaxed_in": "r²SCAN+U (U = 3 eV on Cu)", "starting_structure": "a calculated one from the Alexandria database"}, "values": {"filled_shells": {"Cu 3d": {"electrons_per_atom": 9.2, "centre_eV": -3.49, "lower_mark_eV": -5.6, "upper_mark_eV": -1.3}, "Ge 4s": {"electrons_per_atom": 0.5, "centre_eV": -8.14, "lower_mark_eV": -9.0, "upper_mark_eV": -5.5}, "Ge 4p": {"electrons_per_atom": 1.0, "centre_eV": -5.02, "lower_mark_eV": -6.9, "upper_mark_eV": -2.6}, "O 2p": {"electrons_per_atom": 5.1, "centre_eV": -3.34, "lower_mark_eV": -6.6, "upper_mark_eV": -1.1}}, "shares_within_0.3_eV_of_the_valence_band_top_percent": {"O 2p": 63, "Cu 3d": 33, "Ge 4p": 1, "the rest": 3}, "shares_within_0.3_eV_of_the_conduction_band_bottom_percent": {"Cu 3d": 71, "O 2p": 21, "Ge 4p": 2, "Ge 4s": 1, "the rest": 5}, "shares_of_the_highest_filled_state_percent": {"O 2p": 68, "Cu 3d": 29, "Ge 4p": 1, "the rest": 2}, "shares_of_the_lowest_empty_state_percent": {"Cu 3d": 75, "O 2p": 15, "Ge 4p": 2, "Ge 4s": 1, "the rest": 7}}, "ground_state": {"method": "r²SCAN+U", "program": "our DFT code", "energy_above_hull_meV_per_atom": 36, "magnetic_order": "antiferromagnetic"}, "notes_on_the_results": {"notes": ["The remaining notes are on the crystal's structure and ground state.", "The electrons with a U may settle in several states, and this is the lowest that a search found in this cell."]}, "run_times": {"this_property": ["Our DFT code, r²SCAN+U single point with density of states (40 atoms, 45 k-points, 396-point k-mesh for the density of states, spin-polarised): 4.5 min on 16 vCPUs (AMD EPYC)."]}}